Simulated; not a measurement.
{"material": "amorphous SiO₂/largely crystalline HfO₂ with an oxide layer of 50% Mg and 50% Sc, at 10.9×10¹⁴ cations/cm²", "family": "thinner and thicker dipole layers between amorphous silica and largely crystalline hafnia", "design": {"dopant": "Sc", "codopant": "Mg", "share": 50, "cations": 12}, "added_cations_1e14_per_cm2": {"Mg": 5.44, "Sc": 5.44}, "method": "Learned potentials made this structure. NEP89 quenched the two films, and PET-MAD relaxed them, and then, with every mass set to 25 u, melted the middle of the stack at 5000 K, held it at 3200 K for 4.5 ps, cooled it to 1400 K in 9 ps and then to 100 K, and relaxed it. r²SCAN at 500 eV (PAW, Γ point, dipole correction) then relaxed it for up to 12 steps, towards 0.12 eV/Å. Atoms tagged 0 stayed where the potentials put them, and those tagged 2 moved as one body. The undoped stacks' and crystalline oxides' values were calculated beforehand in the DFT code, with the same PAW files. A threshold shift is the vacuum step of a blank, which is the same stack with a layer of HfO₂, less this stack's. The blank's layer has as many cations as this one. What HSE06 adds to the blank is taken from a blank with eight. No cell was tested for whether bonds still join the silica to the hafnia.", "check_against_measurements": "At this dose the method failed its check. With La, Al and Y, mean shifts from the blank were 0.37 V off, where predicting no shift gives 0.29, though the three came out in the measured order. From the stack with no layer, which wasn't the check's zero, they were 0.20 V off. The measured values were interpolated or scaled from other doses, and the other elements and quantities are unchecked at this one. Measured with Mg alone, in other stacks: −0.2 V (Ritzenthaler et al., ICICDT 2015) and −0.5 V (Sato et al., VLSI Symposium 2008), both at unknown doses. Measured with Sc alone, in other stacks: −0.05 V for a whole film of its oxide, with fixed charge taken out (Adachi et al., ECS Transactions 11(4), 157, 2007).", "limits": "There is no silicon channel, gate metal or fixed charge, and the layer was put at the interface by hand. The potentials have no explicit long-range electrostatics. PET-MAD's energies favour large dipoles more than r²SCAN's do, so it probably exaggerates differences between layers. The slab's free faces can set its gap. The melt's height is fixed by an assumed volume for each oxide, which the added thickness mostly repeats.", "note": "This is one small glass. Its step scatters from glass to glass by 0.6 to 1.2 V, depending on the layer, so only the mean of many is a prediction. A state's shares are as the DFT code divides it among the atoms, and another division would give other shares.", "zero_of_the_shifts": "The blank only adds HfO₂ to HfO₂, which should shift nothing, yet its vacuum step lies 0.41 ± 0.05 V from that of the stack with no layer, for an unknown cause. So the zero of these shifts is unsure by about that much, and those from the blank were mostly more negative than the measured ones.", "threshold_shift_of_all_cells_V": {"mean": -0.558, "standard_error": 0.078, "cells": 127, "mean_from_the_stack_with_no_layer": -0.146}, "r2SCAN": {"vacuum_step_hafnia_less_silica_eV": -1.495, "slab_gap_eV": 4.243, "highest_filled_state_shares": {"Si": 0.01, "O": 0.95, "Hf": 0.02, "Mg": 0.01, "Sc": 0.02}, "lowest_empty_state_shares": {"Si": 0.0, "O": 0.39, "Hf": 0.6, "Mg": 0.0, "Sc": 0.0}, "threshold_shift_V": -0.498, "largest_force_left_eV_per_angstrom": 0.082, "dopants": {"Mg": {"effective_coordination_number": 4.27, "oxygen_bond_angstrom": 2.028, "share_of_its_oxygens_on_Si": 0.39, "share_of_its_oxygens_on_Hf": 0.57}, "Sc": {"effective_coordination_number": 4.96, "oxygen_bond_angstrom": 2.08, "share_of_its_oxygens_on_Si": 0.41, "share_of_its_oxygens_on_Hf": 0.67}}, "Si_O_Si_bridges": 39, "oxygens_on_one_Si": 18, "O_O_bonds": 0}, "structure_from_the_learned_potentials": {"cell_angstrom": [10.5, 10.5, 29.0], "elements": "Si Si Si O O Si O Si O O O O O Si O Si O Si O O O Si O O Si O O O O O Si Si Si O Si Si O Si O O O O Si O Si O O O O O Si Si O O O Si Si O O O Si O O Si O O O O O O O O O O Hf O Hf Hf Hf O O Hf O O O O O O Hf Hf O Hf Hf O O Hf Hf O O Hf Hf Hf O O O Hf O Hf O Hf Hf O O O O O Hf O O Hf O O O O O O O O O O Hf O O O O O Hf O O Hf O O O Hf O Mg O O Sc Mg O O Mg Mg Sc Sc Mg Sc Sc O O O O Sc O O Mg O O O O", "tags": "011111111000010101011101111100100011001111100111110000000001000010010111211122221121122112212122121221212111221211121122111121211211222121222221111111111111111111111111111", "positions_angstrom": [[6.223, 4.49, 6.374], [5.945, 3.869, 9.509], [7.552, 4.037, 12.115], [5.886, 1.128, 12.385], [9.307, 0.392, 14.348], [1.224, 5.726, 10.417], [0.984, 4.991, 9.014], [10.057, 7.348, 16.567], [8.053, 5.576, 12.503], [4.187, 0.811, 5.724], [7.568, 8.087, 5.825], [6.368, 3.982, 7.902], [7.666, 4.291, 5.626], [6.248, 9.546, 15.974], [9.73, 7.758, 7.307], [4.973, 1.591, 11.221], [4.166, 2.169, 7.918], [9.331, 2.054, 10.724], [9.373, 4.705, 7.561], [8.62, 2.75, 12.087], [3.176, 8.229, 12.898], [1.979, 9.173, 12.591], [4.89, 8.663, 6.179], [2.004, 0.194, 13.185], [7.039, 6.963, 12.373], [4.568, 4.557, 10.129], [6.294, 7.13, 10.905], [6.44, 9.538, 10.263], [3.679, 10.112, 8.017], [10.27, 10.38, 7.034], [7.364, 10.44, 9.274], [9.988, 9.17, 8.048], [6.169, 7.696, 6.634], [6.127, 0.39, 8.199], [5.701, 8.161, 9.751], [3.663, 4.204, 11.474], [9.416, 6.224, 5.277], [9.2, 7.764, 5.772], [9.531, 3.34, 9.765], [2.162, 4.685, 11.229], [0.491, 8.589, 13.035], [2.018, 9.556, 10.942], [2.325, 8.575, 9.671], [8.571, 9.499, 8.725], [10.389, 3.931, 8.573], [4.053, 8.283, 9.637], [8.15, 1.123, 10.058], [7.082, 4.313, 10.571], [10.412, 6.088, 11.247], [1.868, 9.604, 16.195], [9.216, 4.729, 5.93], [3.746, 9.859, 6.397], [6.428, 7.874, 8.258], [5.076, 3.48, 5.769], [2.205, 9.547, 5.857], [0.645, 10.102, 5.701], [0.906, 2.618, 6.032], [0.977, 9.071, 8.668], [0.717, 1.18, 5.229], [5.731, 2.303, 9.94], [3.995, 2.358, 6.298], [5.842, 6.102, 6.336], [2.51, 2.918, 5.906], [4.596, 0.791, 8.68], [4.094, 0.589, 10.24], [0.59, 2.769, 7.651], [10.373, 3.712, 5.355], [2.003, 7.064, 10.056], [10.183, 8.895, 5.006], [8.191, 8.017, 12.861], [6.904, 8.057, 15.793], [4.084, 4.707, 12.938], [9.763, 4.698, 22.172], [6.563, 10.178, 14.496], [10.148, 6.792, 13.082], [4.497, 5.888, 20.356], [1.014, 0.564, 22.465], [6.263, 8.472, 23.562], [2.759, 3.225, 23.564], [6.263, 9.946, 22.173], [5.659, 4.483, 15.966], [9.782, 2.381, 19.768], [6.262, 1.973, 21.979], [1.917, 8.476, 18.634], [6.769, 8.922, 19.154], [4.511, 1.929, 23.937], [1.013, 1.934, 23.937], [2.766, 0.678, 18.241], [6.474, 2.239, 19.937], [9.763, 3.227, 23.564], [2.764, 9.948, 22.179], [9.779, 7.156, 19.79], [6.26, 3.224, 23.564], [7.574, 10.207, 16.68], [1.013, 7.182, 23.938], [9.766, 8.476, 23.566], [2.965, 2.085, 16.626], [2.763, 1.976, 21.979], [1.045, 1.599, 16.103], [4.512, 0.562, 22.464], [4.51, 5.81, 22.458], [8.203, 10.153, 18.554], [6.266, 7.222, 21.975], [4.547, 1.067, 20.313], [8.009, 1.929, 23.935], [0.942, 10.068, 17.954], [6.131, 6.132, 18.081], [2.548, 1.995, 19.89], [8.014, 7.179, 23.931], [1.012, 5.815, 22.461], [6.065, 7.168, 19.79], [1.009, 4.376, 23.991], [7.99, 6.255, 20.22], [9.908, 8.979, 16.734], [1.105, 6.841, 16.472], [4.511, 4.37, 23.985], [9.622, 2.506, 16.316], [9.812, 0.996, 18.109], [9.769, 1.978, 21.981], [2.764, 8.474, 23.564], [0.995, 6.269, 20.29], [6.102, 3.582, 18.46], [6.364, 0.995, 18.359], [4.66, 1.929, 15.676], [8.011, 4.371, 23.987], [9.402, 7.101, 15.086], [9.765, 9.948, 22.177], [9.779, 9.051, 19.327], [2.984, 4.025, 16.055], [6.262, 4.696, 22.172], [2.836, 7.092, 19.807], [1.034, 3.276, 19.82], [4.514, 7.177, 23.931], [2.762, 7.225, 21.977], [9.773, 7.228, 21.978], [8.073, 3.427, 20.234], [8.012, 5.81, 22.46], [8.075, 0.845, 20.275], [2.76, 4.698, 22.176], [8.012, 0.56, 22.464], [4.515, 9.619, 23.989], [8.011, 9.62, 23.99], [1.015, 9.624, 23.994], [4.54, 4.76, 17.638], [3.644, 2.536, 11.644], [7.812, 4.783, 18.639], [9.378, 6.588, 17.861], [6.59, 3.486, 13.273], [2.893, 7.942, 16.648], [4.929, 3.545, 14.364], [3.494, 3.104, 18.374], [4.851, 9.48, 16.805], [3.691, 6.565, 13.487], [2.007, 1.079, 11.408], [4.846, 10.12, 18.795], [5.937, 6.415, 15.417], [0.806, 0.115, 14.727], [1.401, 5.111, 15.43], [8.497, 9.112, 14.722], [0.203, 1.383, 11.033], [7.784, 2.322, 15.569], [1.004, 0.709, 20.243], [5.865, 6.712, 13.447], [7.461, 1.423, 13.765], [9.215, 3.471, 17.997], [1.344, 5.996, 13.711], [6.282, 2.353, 16.782], [10.306, 4.043, 15.39], [3.293, 6.296, 18.034], [4.004, 6.774, 15.459], [4.379, 8.449, 19.805]]}, "structure_after_r2SCAN": {"cell_angstrom": [10.5, 10.5, 29.0], "elements": "Si Si Si O O Si O Si O O O O O Si O Si O Si O O O Si O O Si O O O O O Si Si Si O Si Si O Si O O O O Si O Si O O O O O Si Si O O O Si Si O O O Si O O Si O O O O O O O O O O Hf O Hf Hf Hf O O Hf O O O O O O Hf Hf O Hf Hf O O Hf Hf O O Hf Hf Hf O O O Hf O Hf O Hf Hf O O O O O Hf O O Hf O O O O O O O O O O Hf O O O O O Hf O O Hf O O O Hf O Mg O O Sc Mg O O Mg Mg Sc Sc Mg Sc Sc O O O O Sc O O Mg O O O O", "tags": "011111111000010101011101111100100011001111100111110000000001000010010111211122221121122112212122121221212111221211121122111121211211222121222221111111111111111111111111111", "positions_angstrom": [[6.223, 4.49, 6.374], [5.896, 3.936, 9.466], [7.464, 4.136, 11.992], [5.82, 1.092, 12.276], [9.07, 0.533, 13.947], [1.143, 5.729, 10.346], [0.994, 5.026, 8.912], [9.966, 7.676, 16.186], [7.964, 5.661, 12.446], [4.187, 0.811, 5.724], [7.568, 8.087, 5.825], [6.368, 3.982, 7.902], [7.666, 4.291, 5.626], [6.169, 9.789, 15.816], [9.73, 7.758, 7.307], [4.918, 1.707, 11.192], [4.166, 2.169, 7.918], [9.279, 2.078, 10.715], [9.373, 4.705, 7.561], [8.536, 2.855, 12.02], [3.015, 8.448, 13.336], [1.897, 9.31, 12.642], [4.89, 8.663, 6.179], [1.88, 0.374, 13.083], [6.97, 7.041, 12.27], [4.487, 4.616, 10.009], [6.133, 7.104, 10.863], [6.404, 9.523, 10.243], [3.679, 10.112, 8.017], [10.27, 10.38, 7.034], [7.354, 10.432, 9.278], [9.988, 9.17, 8.048], [6.169, 7.696, 6.634], [6.127, 0.39, 8.199], [5.653, 8.168, 9.705], [3.581, 4.33, 11.364], [9.416, 6.224, 5.277], [9.2, 7.764, 5.772], [9.528, 3.358, 9.761], [2.023, 4.614, 11.135], [0.374, 8.732, 12.894], [2.098, 9.532, 10.978], [2.305, 8.558, 9.683], [8.571, 9.499, 8.725], [10.389, 3.931, 8.573], [4.014, 8.285, 9.59], [8.107, 1.131, 10.064], [7.06, 4.455, 10.45], [10.254, 6.128, 11.015], [1.826, 10.005, 15.89], [9.216, 4.729, 5.93], [3.746, 9.859, 6.397], [6.428, 7.874, 8.258], [5.076, 3.48, 5.769], [2.205, 9.547, 5.857], [0.645, 10.102, 5.701], [0.906, 2.618, 6.032], [0.977, 9.071, 8.668], [0.717, 1.18, 5.229], [5.722, 2.388, 9.942], [3.995, 2.358, 6.298], [5.842, 6.102, 6.336], [2.51, 2.918, 5.906], [4.596, 0.791, 8.68], [4.017, 0.708, 10.219], [0.59, 2.769, 7.651], [10.373, 3.712, 5.355], [2.004, 7.057, 10.134], [10.183, 8.895, 5.006], [8.117, 8.154, 12.535], [6.932, 8.343, 15.754], [4.024, 5.017, 12.733], [9.464, 5.228, 21.878], [6.451, 10.264, 14.288], [10.012, 6.925, 12.823], [4.222, 6.385, 20.086], [0.714, 1.093, 22.171], [5.963, 9.001, 23.268], [2.459, 3.754, 23.27], [5.963, 10.475, 21.878], [5.628, 4.657, 15.749], [9.497, 2.861, 19.511], [5.963, 2.502, 21.685], [1.655, 8.862, 18.258], [6.522, 9.386, 18.977], [4.211, 2.458, 23.643], [0.713, 2.463, 23.643], [2.544, 1.03, 17.981], [6.153, 2.721, 19.666], [9.463, 3.756, 23.27], [2.464, 10.478, 21.884], [9.502, 7.61, 19.455], [5.96, 3.753, 23.269], [7.369, 10.629, 16.522], [0.713, 7.711, 23.643], [9.466, 9.005, 23.272], [2.756, 2.296, 16.28], [2.464, 2.505, 21.684], [0.758, 1.812, 15.893], [4.213, 1.091, 22.169], [4.211, 6.339, 22.163], [7.924, 10.644, 18.384], [5.966, 7.751, 21.681], [4.249, 1.559, 20.023], [7.709, 2.458, 23.641], [0.704, 10.444, 17.537], [5.885, 6.548, 17.734], [2.248, 2.448, 19.573], [7.714, 7.708, 23.636], [0.712, 6.344, 22.167], [5.775, 7.611, 19.47], [0.709, 4.905, 23.696], [7.702, 6.728, 19.891], [9.852, 9.32, 16.181], [1.021, 7.216, 16.029], [4.212, 4.899, 23.691], [9.401, 2.866, 16.149], [9.572, 1.435, 17.866], [9.469, 2.507, 21.686], [2.464, 9.003, 23.27], [0.7, 6.751, 20.015], [5.67, 4.058, 18.274], [6.091, 1.459, 18.108], [4.511, 2.133, 15.464], [7.711, 4.9, 23.692], [9.214, 7.248, 14.798], [9.466, 10.478, 21.883], [9.533, 9.483, 18.913], [2.9, 4.228, 15.558], [5.962, 5.225, 21.878], [2.543, 7.522, 19.489], [0.744, 3.752, 19.482], [4.214, 7.706, 23.636], [2.462, 7.754, 21.683], [9.474, 7.757, 21.684], [7.76, 3.905, 19.987], [7.712, 6.34, 22.165], [7.794, 1.351, 20.034], [2.46, 5.227, 21.881], [7.713, 1.089, 22.17], [4.215, 10.148, 23.695], [7.712, 10.15, 23.695], [0.715, 10.153, 23.7], [4.188, 5.127, 17.198], [3.648, 2.679, 11.666], [7.442, 5.179, 18.435], [9.328, 7.016, 17.54], [6.373, 3.576, 13.014], [2.788, 8.299, 16.302], [4.749, 3.802, 14.172], [3.104, 3.487, 17.944], [4.729, 9.708, 16.579], [3.9, 6.822, 13.441], [1.984, 1.138, 11.281], [4.564, 10.573, 18.496], [6.05, 6.623, 15.484], [0.506, 0.335, 14.471], [1.288, 5.383, 15.152], [8.324, 9.252, 14.344], [0.145, 1.385, 11.012], [7.646, 2.592, 15.326], [0.713, 1.22, 19.994], [5.903, 6.947, 13.465], [7.307, 1.562, 13.595], [8.83, 3.888, 17.741], [1.156, 6.088, 13.393], [6.104, 2.767, 16.513], [10.183, 4.363, 15.242], [2.957, 6.607, 17.78], [4.056, 6.815, 15.486], [4.089, 8.88, 19.433]]}, "run_times": ["melt and quench of 2 cells with the learned potential PET-MAD, 64 runs (171 atoms): 2,186 to 6,576 s each on 4 vCPUs (AMD EPYC, Intel Xeon).", "r²SCAN relaxation, 127 runs (171 atoms): 106 to 808 s each on 16 vCPUs (AMD EPYC, Intel Xeon).", "HSE06 single point, 4 runs (171 atoms): 643 to 748 s each on 16 vCPUs (AMD EPYC)."]}